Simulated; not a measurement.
{"formula": "C18H14ClN3", "space_group": "P-1", "property": "relaxed structure and formation energy", "method": {"name": "r²SCAN+rVV10", "program": "dft", "known_error": "On molecular and organic crystals with hydrogen in our tests, none with a Hubbard U, it put 14 formation energies 0.1 eV per atom below their measured enthalpies, and made volumes 5% too small, on average. Its competing phases and elements may have used any of our builds. Put on one zero, their energies agreed within 0.13 meV per atom in nine of ten, but about one magnetic run in fifty ended in another state."}, "notes": ["The hull is built from a list of measured and predicted phases of these elements, in the same method. Most of those were relaxed by a learned potential and then loosely by DFT, which in a few left the potential's cell as it was.", "The formation energy leaves out zero-point energy, which matters with so much hydrogen, and in our tests those of compounds rich in N–H bonds lay 0.06 to 0.19 eV per atom below their measured enthalpies.", "The cohesive energy is relative to free atoms, and not to free molecules.", "An organic compound can lie far above the hull and still keep, since its bonds change only over high barriers.", "The groups are judged by their atoms' distances, and leave out bonds to metals.", "A label such as C1 counts that element's sites, in the structure's order.", "The formation energy is relative to graphite, H₂ molecules, N₂ molecules and Cl₂ molecules.", "Our list of phases has no other structure of this formula, so none was compared.", "In a crystal of molecules, the gap in r²SCAN+rVV10 was typically 35 to 45% narrower than by G₀W₀ in our tests."], "values": {"formation_energy_eV_per_atom": -0.004, "energy_above_hull_meV_per_atom": 230, "cohesive_energy_eV_per_atom": 5.2, "band_gap_eV": 2.16, "gap_is_direct": false, "least_direct_gap_eV": 2.18, "density_g_per_cm3": 1.39, "volume_Å3_per_atom": 10.2, "magnetic_order": "none", "covalent_groups_of_non_metals_per_formula_unit": {"C18H14ClN3": 1}, "dimensions_of_bonding": 0, "is_polar": false, "nearest_neighbours_Å": {"H–N": 1.02, "C–H": 1.08, "C–N": 1.33, "C–C": 1.38, "C–Cl": 1.75}, "neighbours": {"C1": "3 H (2 at 1.09 and 1 at 1.10 Å) and 1 C at 1.48 Å", "C2, C10, C14 and C16": "2 C at 1.38 to 1.48 Å and 1 N at 1.37 to 1.39 Å", "C3, C4, C5, C7, C8, C9, C11, C15 and C17": "1 H at 1.08 Å and 2 C at 1.38 to 1.42 Å (C–C–C 107 to 120°)", "C6": "2 N at 1.33 and 1.42 Å and 1 C at 1.39 Å", "C12": "2 C at 1.38 and 1.40 Å (123° apart) and 1 Cl at 1.75 Å", "C13": "1 H at 1.09 Å, 1 N at 1.34 Å and 1 C at 1.39 Å (N–C–C 123°)", "C18": "3 C (1 at 1.40 and 2 at 1.42 Å)", "H1, H2, H3, H4, H5, H6, H7, H8, H9, H10, H11, H12 and H13": "1 C at 1.08 to 1.10 Å", "H14": "1 N at 1.02 Å, facing 1 N at 1.97 Å (N–H···N 166°)", "N1": "3 C (1 at 1.38, 1 at 1.39 and 1 at 1.42 Å)", "N2": "2 C at 1.33 and 1.34 Å (117° apart)", "N3": "1 H at 1.02 Å and 2 C at 1.37 and 1.38 Å (C–N–C 109°)", "Cl": "1 C at 1.75 Å"}, "lowest_mixture_of_other_formulas": [{"formula": "C", "share_of_atoms": 0.472}, {"formula": "NH3", "space_group": "P2_13", "share_of_atoms": 0.222, "formation_energy_eV_per_atom": -0.365, "structure_is_from": "the Materials Project"}, {"formula": "NH4Cl", "space_group": "P-43m", "share_of_atoms": 0.167, "formation_energy_eV_per_atom": -0.706, "structure_is_from": "the Materials Project"}, {"formula": "CH4", "space_group": "I-43m", "share_of_atoms": 0.139, "formation_energy_eV_per_atom": -0.258, "structure_is_from": "the Materials Project"}], "energy_above_that_mixture_meV_per_atom": 230}, "structure": {"cell": {"a": 9.293, "b": 9, "c": 9.41, "alpha": 90.49, "beta": 108.14, "gamma": 100.33}, "sites": [["C", "2i", 0.0065, 0.3109, 0.0829], ["C", "2i", 0.108, 0.8159, 0.8937], ["C", "2i", 0.1175, 0.9123, 0.23], ["C", "2i", 0.1419, 0.8584, 0.7658], ["C", "2i", 0.1501, 0.8896, 0.3817], ["C", "2i", 0.2273, 0.8939, 0.1633], ["C", "2i", 0.2337, 0.4142, 0.7907], ["C", "2i", 0.2573, 0.991, 0.803], ["C", "2i", 0.2893, 0.8488, 0.4593], ["C", "2i", 0.2945, 0.0276, 0.9549], ["C", "2i", 0.2953, 0.5219, 0.9109], ["C", "2i", 0.2926, 0.4252, 0.6702], ["C", "2i", 0.3899, 0.8303, 0.3808], ["C", "2i", 0.3981, 0.156, 0.0455], ["C", "2i", 0.4073, 0.2206, 0.1832], ["C", "2i", 0.4138, 0.6386, 0.9065], ["C", "2i", 0.4113, 0.5392, 0.6642], ["C", "2i", 0.4739, 0.6488, 0.7845], ["H", "2i", 0.0114, 0.9461, 0.1657], ["H", "2i", 0.0427, 0.6304, 1.0166], ["H", "2i", 0.0474, 0.3921, 0.1802], ["H", "2i", 0.0672, 0.9047, 0.4374], ["H", "2i", 0.1069, 0.272, 0.0689], ["H", "2i", 0.0872, 0.7976, 0.6576], ["H", "2i", 0.1425, 0.3205, 0.7903], ["H", "2i", 0.2537, 0.513, 1.0065], ["H", "2i", 0.3058, 0.0567, 0.7278], ["H", "2i", 0.3205, 0.8305, 0.5777], ["H", "2i", 0.3355, 0.1811, 0.251], ["H", "2i", 0.4523, 0.5448, 0.5684], ["H", "2i", 0.4994, 0.7968, 0.4364], ["H", "2i", 0.4652, 0.7894, 0.0985], ["N", "2i", 0.2016, 0.9196, 0.0094], ["N", "2i", 0.3602, 0.8517, 0.235], ["N", "2i", 0.494, 0.7579, 0.0076], ["Cl", "2i", 0.2127, 0.2879, 0.5194]], "relaxed_in": "r²SCAN+rVV10", "before_relaxation": {"source": "a measured one from the Crystallography Open Database", "space_group": "P-1", "cell": {"a": 9.296, "b": 9.372, "c": 9.458, "alpha": 90.1, "beta": 109.1, "gamma": 101.61}, "sites": [["C", "2i", 0.0087, 0.3161, 0.0869], ["C", "2i", 0.1032, 0.8121, 0.8886], ["C", "2i", 0.1153, 0.9113, 0.2257], ["C", "2i", 0.1348, 0.8551, 0.7626], ["C", "2i", 0.1477, 0.8892, 0.3761], ["C", "2i", 0.2228, 0.8911, 0.1596], ["C", "2i", 0.2446, 0.4227, 0.7953], ["C", "2i", 0.2493, 0.9865, 0.8001], ["C", "2i", 0.2845, 0.8465, 0.4542], ["C", "2i", 0.2877, 0.0218, 0.9508], ["C", "2i", 0.3028, 0.5299, 0.9121], ["C", "2i", 0.3063, 0.4343, 0.6776], ["C", "2i", 0.3833, 0.8274, 0.3768], ["C", "2i", 0.3923, 0.1496, 0.0428], ["C", "2i", 0.3986, 0.2128, 0.1771], ["C", "2i", 0.4204, 0.6466, 0.9083], ["C", "2i", 0.4232, 0.5469, 0.6718], ["C", "2i", 0.4826, 0.6571, 0.7898], ["H", "2i", 0.0236, 0.9391, 0.1704], ["H", "2i", 0.0474, 0.626, 0.9859], ["H", "2i", 0.0631, 0.3742, 0.1798], ["H", "2i", 0.0784, 0.9028, 0.4243], ["H", "2i", 0.0822, 0.2823, 0.051], ["H", "2i", 0.0889, 0.8063, 0.6678], ["H", "2i", 0.1656, 0.3438, 0.7946], ["H", "2i", 0.2642, 0.5242, 0.9916], ["H", "2i", 0.2911, 0.0396, 0.7345], ["H", "2i", 0.3093, 0.831, 0.5558], ["H", "2i", 0.3372, 0.1774, 0.235], ["H", "2i", 0.462, 0.5504, 0.5926], ["H", "2i", 0.4751, 0.7985, 0.4294], ["H", "2i", 0.4816, 0.7837, 0.0892], ["N", "2i", 0.1969, 0.9147, 0.0052], ["N", "2i", 0.355, 0.8479, 0.2314], ["N", "2i", 0.4984, 0.7652, 0.0076], ["Cl", "2i", 0.2296, 0.2959, 0.5302]]}}, "measured": ["Measured at 173 K: a = 9.296 Å, b = 9.372 Å, c = 9.458 Å, α = 90.10°, β = 109.10° and γ = 101.61° (Li et al., Chemical Communications, 2019; COD 7122718). The relaxed volume is 3.5% smaller. In the measured cell, the relaxed fractional coordinates put every atom but H within 0.16 Å of its measured place, and every H within 0.32 Å. A measured place of H is often rough, above all where it was found with X-rays, which hardly see H and put it too near the atom that it is bonded to."], "notes_on_the_results": {"notes": ["DFT reaches this structure both by itself and after a learned potential has taken the relaxation's first steps. No distortion of lower symmetry was looked for, except any that an order of spins or orbitals brings, so the crystal may be unstable against one.", "The strongest bonds, judged by their lengths, form separate C₁₈H₁₄N₃Cl groups, and the shortest contact between those is H–N at 1.97 Å. Between atoms other than H it is N–N at 2.97 Å.", "No moments survive from a start with parallel spins.", "The band gap is indirect, from the zone-boundary point k = (0, 0.5, 0) to the zone-boundary point k = (0, 0.5, −0.5). The least direct gap lies at the zone-boundary point k = (0, 0.5, −0.5). Here k is in the reciprocal axes of the conventional cell."]}, "run_times": {"relaxation_and_ground_state": ["The learned potential PET-MAD, first guess at the structure, which DFT may not use (72 atoms): 59 s on 4 vCPUs (AMD EPYC).", "r²SCAN+rVV10 single point, 2 runs (72 atoms, 18 k-points, spin-polarised): 24 to 47 s each on 16 vCPUs (Intel Xeon).", "r²SCAN+rVV10 relaxation, 5 runs (72 atoms): from 23 s (18 k-points, 2 steps) to 52 s (60 k-points, 2 steps) on 16 vCPUs, summing to 3.2 min.", "r²SCAN+rVV10 single point with band energies, 3 runs (72 atoms, 18 k-points): from 27 s (bands at 30 k-points) to 53 s (bands at 59 k-points) on 16 vCPUs (Intel Xeon), summing to 2.2 min.", "Together these used 1.8 vCPU-hours."]}}